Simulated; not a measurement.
{"material": "amorphous Al₇₃La₁₆Ti₁₁ oxide", "nominal_atomic_percent": {"Al": 28.57, "La": 6.26, "O": 60.86, "Ti": 4.31}, "how_its_cells_were_made": "The learned potential PET-MAD-S 1.6 cooled 6 melts of about 98 atoms (starting temperature 3000 to 3300 K) at 65 to 73 K/ps, with its pressure corrected to DFT's, to 45% of their starting temperature, and then to 300 K in a few ps. VASP, in r²SCAN+rVV10 without spin, then relaxed each glass's atoms and volume at 0 K. Springs kept the hot anions from pairing. So fast a quench leaves more disorder than a real glass has, and the composition may really crystallise or unmix.", "cell": "Number 2 of 6. One cell's values scatter about the glass's.", "atoms_in_the_cell": {"Al": 28, "La": 6, "O": 61, "Ti": 5}, "structure": {"method": "A learned potential's quench, last relaxed in r²SCAN+rVV10 by our DFT code.", "cubic_cell_side_angstrom": 10.569, "positions_angstrom": {"Al": [[10.5, 3.42, 0.47], [10.2, 4.03, 8.18], [3.17, 7.61, 6.4], [2.93, 3.37, 0.09], [4.16, 2.3, 5.5], [6.77, 1.87, 6.39], [1.64, 8.32, 9.39], [0.55, 6.46, 1.04], [4.6, 9.18, 10.43], [4.06, 4.13, 7.9], [8.78, 2.69, 2.73], [9.13, 3.69, 5.69], [4.89, 1.6, 0.85], [10.28, 5.9, 4.63], [2.08, 5.88, 8.53], [8.4, 5.6, 1.81], [2.36, 0.12, 6.0], [6.98, 0.25, 8.93], [9.58, 9.24, 10.55], [8.1, 0.91, 0.95], [3.81, 0.11, 3.02], [5.98, 8.19, 7.63], [2.72, 5.09, 5.3], [2.38, 0.17, 0.57], [7.94, 9.66, 5.88], [0.31, 9.25, 5.31], [6.35, 0.99, 3.83], [0.28, 10.57, 2.22]], "La": [[5.44, 3.99, 2.98], [5.52, 7.9, 3.7], [1.31, 2.56, 3.83], [10.42, 0.81, 8.02], [6.99, 3.63, 9.54], [9.41, 7.1, 7.86]], "O": [[7.56, 7.3, 2.04], [4.8, 8.2, 6.38], [0.18, 2.91, 9.39], [9.94, 5.11, 0.87], [8.2, 8.04, 9.96], [3.28, 2.85, 6.94], [9.55, 9.33, 6.49], [0.41, 7.42, 5.14], [4.54, 3.41, 0.84], [9.02, 5.48, 5.8], [7.71, 4.17, 2.55], [7.2, 7.02, 7.07], [1.54, 3.46, 1.2], [2.82, 9.23, 10.22], [3.54, 3.76, 4.51], [3.23, 0.98, 4.74], [3.24, 8.9, 3.12], [2.18, 8.99, 5.66], [7.52, 0.68, 5.29], [1.43, 6.68, 10.09], [7.51, 1.66, 8.02], [0.56, 5.44, 7.85], [5.17, 10.46, 9.17], [2.09, 0.55, 2.34], [6.04, 5.68, 4.75], [5.4, 8.2, 1.16], [0.04, 8.94, 9.03], [8.66, 4.8, 8.52], [5.11, 1.15, 6.76], [4.84, 1.67, 2.66], [5.41, 10.1, 3.81], [10.2, 1.49, 2.76], [3.16, 6.74, 4.74], [9.62, 3.44, 4.08], [7.95, 8.69, 4.34], [8.56, 0.09, 9.87], [9.5, 6.38, 3.12], [2.98, 4.55, 9.32], [10.15, 7.92, 1.13], [2.36, 7.6, 7.97], [7.08, 9.59, 7.5], [4.87, 2.78, 8.88], [6.54, 1.35, 0.14], [7.49, 3.5, 6.17], [4.23, 10.5, 1.12], [5.46, 7.88, 9.3], [5.68, 4.82, 7.59], [1.67, 6.62, 2.39], [7.52, 1.45, 2.63], [5.8, 2.41, 4.81], [8.89, 9.93, 1.68], [10.15, 2.89, 6.84], [7.04, 5.56, 0.4], [0.28, 9.22, 3.46], [0.68, 0.48, 5.62], [0.57, 10.46, 0.46], [2.44, 0.4, 7.73], [3.17, 5.53, 6.97], [1.09, 4.81, 4.8], [8.99, 2.54, 0.85], [3.04, 1.61, 10.24]], "Ti": [[6.87, 5.34, 6.29], [6.72, 7.33, 0.14], [8.97, 8.26, 2.79], [4.05, 1.24, 8.28], [1.95, 7.81, 3.67]]}}, "density": {"method": "The volume that VASP's r²SCAN+rVV10 gave after the learned potential's quench.", "known_error": "It was 4% from the measured density (root mean square) in 45 oxide glasses and dense films.", "g_per_cm3": 3.94}, "thermal_conductivity": {"method": "Calculated by the harmonic theory of Allen and Feldman, in r²SCAN+rVV10 without spin, by our plane-wave PAW DFT code. That relaxed the cell's atoms again at its volume, to 0.003 eV/Å, and found its force constants by perturbation theory, at 500 eV and Γ. They were interpolated to 4×4×4 wavevectors, with the long-ranged forces of the Born charges. A mode's diffusivity sums its couplings to the others by the heat flux, and we gave that sum's delta function a Gaussian's standard deviation of 1.4 meV, which is four spacings of the lower half of the modes. The modes have Bose–Einstein statistics, and the structure is frozen at every temperature. Anharmonicity, the long free paths of sound waves, any electrons' heat and a film's interfaces are left out.", "known_error": "It usually reads low, and it failed its check on films. For about 55 bulk oxide glasses at room temperature, it gave a median 0.8 of the measured value, and 0.65 to 1.1 for eight in ten. About a quarter of those were measured as diffusivities, which we multiplied by our own heat capacities. For 19 oxide and nitride films the median was 0.8 too, but that range was 0.5 to 1.6, and it predicted the changes between one laboratory's films no better than assuming none. In–Zn and In–Ga–Zn oxides read 0.45 to 0.75, and no oxide of Hf or Zr could be checked. Other temperatures are nearly unchecked, and the cold values can be much lower still, as Si₃N₄'s was at 100 K.", "at_300_k_w_per_m_k": 1.11, "along_x_y_and_z_at_300_k_w_per_m_k": [1.11, 1.18, 1.04], "by_temperature_w_per_m_k": {"100 K": 0.439, "150 K": 0.682, "200 K": 0.87, "250 K": 1.01, "300 K": 1.11, "400 K": 1.24, "500 K": 1.32, "600 K": 1.36}}, "dielectric_response": {"method": "Perturbation theory in r²SCAN+rVV10 by our DFT code, on a shifted 2×2×2 mesh, with the ions' part from the harmonic modes at Γ. One soft mode can dominate that part in a cell.", "known_error": "These weren't themselves checked against measurements. In 356 oxide cells both constants were a median 2% above those of a method in VASP, whose static constant erred by about 25% against measured oxides. That one was 1.6 to 1.8 times too high for five of nine films with much La or Zr, and only 0.4 to 0.6 of the four highest measured constants, those of Nb₂O₅, SrTa₂O₆, LaLuO₃ and a bismuth borate.", "electronic_dielectric_constant": 3.36, "static_dielectric_constant": 14.9, "mean_born_charges_e": {"Al": 2.82, "La": 4.12, "O": -2.04, "Ti": 4.19}}, "run_times": ["r²SCAN+rVV10 relaxation, perturbation theory with a field and Allen–Feldman sums in our DFT code (100 atoms): 415 s on 16 vCPUs (AMD EPYC)."]}